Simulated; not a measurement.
{"formula": "BaV3O8", "space_group": "P-1", "property": "lattice thermal conductivity", "of": {"temperature_K": 300}, "method": {"name": "the phonons' Boltzmann equation with three-phonon, four-phonon and isotope scattering but none by spins, and wave-like tunnelling between branches, on forces from r²SCAN+U", "program": "The DFT code, phono3py 4.13 and FourPhonon 1.3, with our own scripts for the force constants", "known_error": "In our test of r²SCAN near 300 K on 44 crystals that are bonded in three dimensions, it lay typically 13% above single crystals' measured values and 50% above polycrystals', and one in ten was off by a factor of 2. None of those was a metal or a magnet, or held hydrogen."}, "notes": ["The crystal is taken as perfectly ordered, and any mixing of its elements on one kind of site, as in a solid solution, would usually lower the conductivity, and greatly if their masses differ widely.", "The conductivity is a mean over directions, for the perfect lattice as it is at 0 K, whether or not that survives to this temperature.", "The force constants were fitted to the forces in 142 randomly displaced supercells, with Born charges found by perturbation theory with PBEsol+U, on the crystal as relaxed in that, with a U of 2.4 eV on V.", "The forces are those of the ferromagnetic state that was calculated, at 0 K. Heat that the spins carry is left out, and so is their scattering of phonons. That scattering would lower the lattice's part, above all where the spins are disordered. In our test at 300 K, MnF₂, MnO and MnTe, and NiO and Fe₂O₃ with a U, came out at 0.7 to 1.4 times their measured conductivities, but Cr₂O₃ at 3.4 times.", "The strongest bonds set the cubic forces' share, which says little of a loosely held atom.", "The carriers' medians are weighted by the heat that each mode carries, and that of the free path needn't be the product of the other two. These medians follow whichever modes still carry the heat, so more scattering can raise them.", "Branches are counted from the lowest at each wavevector.", "The phonons' mesh has 847 wavevectors, and a listed mode's share of the heat is that of all its equivalent wavevectors together. The modes nearest Γ also stand for the longer waves that the mesh misses, so their shares, and those of the lowest frequencies, depend on the mesh.", "Tunnelling between branches is in the conductivity, and is left out of the shares of the heat and of the medians.", "The heat capacity and the diffusivity too are the vibrations' alone.", "Wavevectors q are in the reciprocal axes of the conventional cell.", "The remaining notes are on the crystal's structure and ground state.", "r²SCAN+U can choose the wrong magnetic order, or give one to a crystal that really has none.", "A U can give moments to a compound with one d electron that really has none, as it does the metal SrVO₃, and VO₂, whose ions really pair.", "With a U, an order of the d orbitals can distort a crystal far more than it really does."], "caution": "The crystal's structure or ground state is in some doubt; see the notes after the results.", "values": {"conductivity_W_per_m_K": 2.5, "conductivity_by_axis_W_per_m_K": {"a": 3.0, "b": 2.8, "c": 1.8}, "principal_conductivities_W_per_m_K": [1.6, 2.8, 3.0], "isotopically_pure_conductivity_W_per_m_K": 2.5, "conductivity_in_100_nm_grains_W_per_m_K": 2.0, "conductivity_by_axis_within_one_100_nm_grain_W_per_m_K": {"a": 2.5, "b": 2.4, "c": 1.4}, "frequency_below_which_heat_is_carried_in_100_nm_grains_cm-1": {"50%": 63, "90%": 343}, "percent_of_heat_by_the_lowest_three_branches_in_100_nm_grains": 53, "lattice_thermal_diffusivity_mm2_per_s": 1.1, "isochoric_heat_capacity_MJ_per_m3_K": 2.31, "heat_carriers": {"median_free_path_nm": 13, "median_speed_km_per_s": 2.5, "median_lifetime_ps": 5.5, "percent_of_heat_capacity_that_carries_half_the_heat": 1.0}, "frequency_below_which_heat_is_carried_cm-1": {"50%": 49, "90%": 316}, "percent_of_heat_by_frequency_cm-1": {"0 to 50": 51, "50 to 100": 18, "100 to 150": 9, "150 to 200": 4, "200 to 250": 4, "250 to 300": 3, "300 to 350": 4, "350 to 400": 2, "400 to 450": 1, "over 450": 4}, "percent_of_heat_by_branch": {"1": 20, "2": 24, "3": 18, "4": 3, "5": 5, "6": 4, "7 to 36": 24}, "modes_that_carry_the_most_heat": [{"branch": 2, "at": "q = (1/11, 0, 1/7)", "equivalent_wavevectors": 2, "frequency_cm-1": 21, "speed_km_per_s": 3.5, "lifetime_ps": 39, "percent_of_heat": 2.5}, {"branch": 3, "at": "q = (0, 0, 1/7)", "equivalent_wavevectors": 2, "frequency_cm-1": 24, "speed_km_per_s": 3.8, "lifetime_ps": 31, "percent_of_heat": 2.2}, {"branch": 3, "at": "q = (1/11, 1/11, 0)", "equivalent_wavevectors": 2, "frequency_cm-1": 40, "speed_km_per_s": 5.4, "lifetime_ps": 14, "percent_of_heat": 2.1}, {"branch": 3, "at": "q = (1/11, 0, 0)", "equivalent_wavevectors": 2, "frequency_cm-1": 36, "speed_km_per_s": 4.6, "lifetime_ps": 19, "percent_of_heat": 2.0}, {"branch": 2, "at": "q = (0, 1/11, 0)", "equivalent_wavevectors": 2, "frequency_cm-1": 21, "speed_km_per_s": 3.8, "lifetime_ps": 26, "percent_of_heat": 2.0}, {"branch": 2, "at": "q = (0, 1/11, −1/7)", "equivalent_wavevectors": 2, "frequency_cm-1": 31, "speed_km_per_s": 4.5, "lifetime_ps": 15, "percent_of_heat": 1.4}, {"branch": 3, "at": "q = (0, 1/11, 0)", "equivalent_wavevectors": 2, "frequency_cm-1": 38, "speed_km_per_s": 5.0, "lifetime_ps": 11, "percent_of_heat": 1.4}, {"branch": 1, "at": "q = (0, 1/11, 0)", "equivalent_wavevectors": 2, "frequency_cm-1": 17, "speed_km_per_s": 3.0, "lifetime_ps": 28, "percent_of_heat": 1.4}], "heat_capacity_weighted_anharmonic_linewidth_percent_of_frequency": 3.2, "cubic_forces_at_classical_thermal_displacements_percent_of_harmonic": 15, "four_phonon_percent_of_heat_carrying_phonons_scattering": 6, "tunnelling_percent_of_conductivity": 14}, "structure": {"cell": {"a": 5.028, "b": 5.046, "c": 7.808, "alpha": 89.72, "beta": 71.23, "gamma": 60.32}, "sites": [["Ba", "1a", 0, 0, 0], ["V", "1g", 0, 0.5, 0.5], ["V", "2i", 0.4769, 0.7651, 0.2842], ["O", "2i", 0.1216, 0.758, 0.3437], ["O", "2i", 0.2156, 0.5245, 0.6477], ["O", "2i", 0.3642, 0.3169, 0.9441], ["O", "2i", 0.4076, 0.1292, 0.3394]], "relaxed_in": "r²SCAN+U (U = 1 eV on V)", "starting_structure": "a calculated one from the Alexandria database"}, "ground_state": {"method": "r²SCAN+U", "program": "dft", "energy_above_hull_meV_per_atom": 54, "magnetic_order": "ferromagnetic", "kind_of_order_is_decided_in_this_method": false}, "notes_on_the_results": {"notes": ["The direction of the lowest principal value lies 7° from the normal to a and b.", "The conductivity would be 6% higher without four-phonon scattering, and 1% higher in the relaxation-time approximation.", "Our own correction for the longest sound waves, which phono3py's mesh samples poorly, gives 12% of the conductivity.", "The grains' walls are taken to scatter every phonon. The conductivity in grains includes 0.36 W/(m K) of tunnelling, which was calculated again with the walls' scattering added to the modes' widths. The values by axis within one grain include tunnelling.", "Tunnelling isn't calculated again for the mean values without four-phonon scattering and with one isotope of each element, but is held at 0.35 W/(m K).", "By the fitted force constants, the lowest optical mode at Γ is 75 cm⁻¹, with 66% of its kinetic energy on Ba, 20% on O and 14% on V; and the lowest mode of the waves that double the cell, at q = (1/2, 0, 0), is 44 cm⁻¹, with 73% of its kinetic energy on Ba, 14% on O and 13% on V. A mode can be low because its atoms are heavy, so these shares needn't show which atom is held most loosely.", "A separate calculation of its harmonic spectrum, by frozen waves, found no imaginary mode at its own wavevectors.", "The remaining notes are on the crystal's structure and ground state.", "The crystal's relaxation began in space group R-3 with 12 atoms in the primitive cell, and didn't keep that symmetry.", "The crystal lies 54 meV per atom above another structure of this formula, one from the Materials Project in space group P2_1/m.", "The magnetic order is undecided, since the lowest states are too close to rank with confidence."]}, "run_times": {"this_property": ["Drawing of randomly displaced supercells: 2 s on 4 vCPUs (AMD EPYC).", "r²SCAN+U single point, 146 runs (spin-polarised): from 22 s (36 atoms, 12 k-points) to 2.6 min (60 atoms, 18 k-points) on 16 vCPUs, summing to 2.0 h.", "PBEsol+U single point, 4 runs (12 atoms, spin-polarised): from 10 s (32 k-points, light settings) to 15 s (75 k-points) on 4 vCPUs (AMD EPYC), summing to 47 s.", "PBEsol+U search for the lowest filling of the orbitals, 2 runs (12 atoms, 18 k-points, spin-polarised, light settings): 8 to 55 s each on 4 vCPUs (AMD EPYC).", "PBEsol+U relaxation, 2 runs (12 atoms, spin-polarised): 15 s (75 k-points, 10 steps) and 21 s (256 k-points, 2 steps) on 16 vCPUs (AMD EPYC).", "PBEsol+U single point with band energies, 2 runs (12 atoms, 256 k-points, spin-polarised): 18 s (bands at 52 k-points) and 24 s (bands at 195 k-points) on 16 vCPUs (AMD EPYC).", "PBEsol+U DFPT permittivity and Born charges with their ground state (12 atoms, 144 k-points, 288-point k-mesh for the field's response in a reduced basis, 800-point k-mesh for the sum of the electric susceptibility, spin-polarised): 4.0 min on 16 vCPUs (AMD EPYC).", "phono3py and FourPhonon, phonon Boltzmann transport with three-phonon scattering and randomly sampled four-phonon processes, after a fit of force constants to given forces (12 atoms, 847 three-phonon q-points): 12 min on 16 vCPUs (AMD EPYC).", "Together these used 36 vCPU-hours."]}}